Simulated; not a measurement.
{"formula": "CdZn2Te3", "space_group": "Cc", "property": "lattice thermal conductivity", "of": {"temperature_K": 600}, "method": {"name": "the phonons' Boltzmann equation with three-phonon, four-phonon and isotope scattering, and wave-like tunnelling between branches, on forces from r²SCAN+rVV10", "program": "The DFT code, phono3py 4.13 and FourPhonon 1.3, with our own scripts for the force constants", "known_error": "In our tests near 300 K, some in PBEsol, crystals that were too anharmonic for this method or had imaginary modes came out at 0.3 to 4 times the measured value."}, "notes": ["Cd and Zn are ordered here on sites with like surroundings, over which a real sample may mix them at random. The conductivity is the ordered model's. Scattering by disorder is left out, so the disordered alloy's may be several times lower, above all where it mixes unlike masses.", "An element's sites are numbered in the order in which the structure lists them.", "Wavevectors q are in the reciprocal axes of the conventional cell.", "The values leave out spin–orbit coupling.", "The remaining notes are on the crystal's structure and ground state.", "The gap in r²SCAN+rVV10 is typically 20 to 30% too narrow, by our tests.", "With spin–orbit coupling a gap in r²SCAN+rVV10 is usually too narrow, so it needn't be nearer the real one than the gap without."], "caution": "Some of these results are doubtful; see the notes after them.", "structure": {"cell": {"a": 7.614, "b": 13.23, "c": 7.596, "beta": 109.18}, "sites": [["Cd", "4a", 0, 0.086, 0], ["Zn", "4a", 0.0006, 0.4169, 0.0019], ["Zn", "4a", 0.0008, 0.2542, 0.5026], ["Te", "4a", 0.1092, 0.4183, 0.3699], ["Te", "4a", 0.133, 0.2598, 0.8716], ["Te", "4a", 0.1357, 0.0927, 0.3904]], "relaxed_in": "r²SCAN+rVV10", "starting_structure": "a calculated one from the Alexandria database"}, "values": {"conductivity_W_per_m_K": null}, "ground_state": {"method": "r²SCAN+rVV10", "program": "dft", "energy_above_hull_meV_per_atom": 5, "magnetic_order": "none"}, "notes_on_the_results": {"notes": ["The conductivity isn't settled, since in displacements as large as thermal motion's at 600 K the cubic forces are 30.8% of the harmonic ones, and we trust force constants of the lattice at rest only up to 30%. Its phonons' widths are on average 3.5% of their frequencies. The fitted force constants give no imaginary phonon.", "The solution itself came to 2.57 W/(m K), as a mean over directions. That and the figures below may be far off, and count as no values. In our tests, crystals that were too anharmonic mostly came out at 0.4 to 0.9 times their measured conductivities, but CuI at 4 times. The force constants were fitted to the forces in 142 randomly displaced supercells, with Born charges found by perturbation theory with r²SCAN.", "By direction, the solution came to 2.69 W/(m K) along a, 2.40 along b and 2.62 along c.", "The heat capacity is 1.36 MJ/(m³ K). In displacements as large as classical thermal motion's, the cubic forces are 31% of the harmonic ones. The strongest bonds set that figure, which says little of a loosely held atom. Over all the modes, most of which carry little heat, the phonons' widths are on average 3.5% of their frequencies, and would be 1.6% without four-phonon scattering. Four-phonon collisions make 28% of the scattering of those that carry the heat.", "Half of the heat is carried by phonons below 25 cm⁻¹, and nine tenths below 74, in a spectrum that reaches 199. Half is carried by free paths of over 79 nm, in modes that hold 0.52% of the heat capacity. Half is carried by phonons that are faster than 1.9 km/s, and half by those that live longer than 43 ps. These medians follow whichever modes still carry the heat, so more scattering can raise them.", "By frequency, 35% of the heat is carried below 20 cm⁻¹, and from there, in steps of 10 cm⁻¹, the shares are 31, 12, 4, 4, 3, 3, 2 and 2%, with 4% above 100. By branch, counted from the lowest at each wavevector, the first 6 carry 31, 25, 20, 2, 1 and 1%, and the other 30 together 19%.", "These are the 8 modes with the largest shares of the heat on this mesh of 810 wavevectors, each with its number of equivalent wavevectors, its frequency, speed and lifetime, and their joint share: branch 3 at q = (0, 1/5, 0), ×2, 19 cm⁻¹, 3.6 km/s, 100 ps, 3.0%; branch 3 at q = (0, 1/5, 1/9), ×4, 26 cm⁻¹, 3.5 km/s, 63 ps, 2.8%; branch 3 at q = (1/9, 0, 0), ×2, 21 cm⁻¹, 3.9 km/s, 77 ps, 2.5%; branch 3 at q = (0, 0, 1/9), ×2, 21 cm⁻¹, 3.9 km/s, 68 ps, 2.2%; branch 3 at q = (1/9, 1/5, 0), ×4, 26 cm⁻¹, 3.5 km/s, 47 ps, 2.1%; branch 3 at q = (1/9, 0, −1/9), ×2, 20 cm⁻¹, 3.3 km/s, 90 ps, 2.1%; branch 1 at q = (0, 1/5, 1/9), ×4, 12 cm⁻¹, 2.0 km/s, 140 ps, 2.1%; branch 1 at q = (1/9, 1/5, 0), ×4, 12 cm⁻¹, 2.1 km/s, 130 ps, 2.0%. The modes nearest Γ also stand for the longer waves that the mesh misses, so their shares, and those of the lowest frequencies, depend on the mesh. The four-phonon rates are sampled at random, so the lifetime and share of a mode that is scattered mostly that way can be far off.", "It would be 46% higher without four-phonon scattering, the same with one isotope of each element, and the same by relaxation times, which treat every collision as resisting the flow. Tunnelling between modes gives 6% of it, or 0.15 W/(m K), which is left out of the shares of the heat above. Our own correction for the longest sound waves, which phono3py's mesh samples poorly, gives 14% of the conductivity. In grains of 100 nm, whose walls scatter every phonon, it is 1.47 W/(m K), or 57% as much. Of the heat in those grains, tunnelling aside, half is carried below 33 cm⁻¹ and nine tenths below 91, and the lowest three branches carry 58%. With the bulk crystal's tunnelling, the conductivity within such a grain is 1.52 W/(m K) along a, 1.37 along b and 1.49 along c. Tunnelling isn't calculated again for the mean values without four-phonon scattering, with one isotope of each element and in grains, but is held at 0.15 W/(m K).", "By the fitted force constants, the lowest optical mode at Γ is 35 cm⁻¹, moving the atoms mostly along b, with 53% of its kinetic energy on Te (23% on Te3 and 17% on Te2), 30% on Cd and 17% on Zn; and the lowest mode of the waves that double the cell, at q = (0, 0, 1/2), is 30 cm⁻¹, moving the atoms mostly along a, with 56% of its kinetic energy on Te (20% on Te3 and 18% on Te1), 26% on Cd and 18% on Zn. Under 40 cm⁻¹ the fit can be off by tens of cm⁻¹, and can hide a weak instability.", "A separate calculation of its harmonic spectrum, by frozen waves, found no imaginary mode at its own wavevectors."]}, "run_times": {"this_property": ["Drawing of randomly displaced supercells: 1 s on 4 vCPUs (AMD EPYC).", "r²SCAN+rVV10 single point, 146 runs: from 10 s (36 atoms, 6 k-points) to 57 s (60 atoms, 12 k-points) on 16 vCPUs (AMD EPYC), summing to 59 min.", "r²SCAN DFPT permittivity and Born charges with their ground state (12 atoms, 36 k-points, 135-point k-mesh for the density and further k-points of its own for the field's response): 4.3 min on 16 vCPUs (AMD EPYC).", "phono3py and FourPhonon, phonon Boltzmann transport with three-phonon scattering and randomly sampled four-phonon processes, after a fit of force constants to given forces (12 atoms, 810 three-phonon q-points): 7.6 min on 16 vCPUs (Intel Xeon).", "Together these used 19 vCPU-hours."]}}